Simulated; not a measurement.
{"formula": "La3Zn2Sb3O14", "space_group": "R-3m", "property": "Mössbauer parameters", "of": {"nucleus": "121Sb"}, "method": {"name": "r²SCAN", "program": "dft", "known_error": "In our tests its isomer shifts missed 16 measured ones by 0.5 mm/s on average, and its quadrupole couplings missed 83 measured ones of various elements, three of them Sb's, by 10% in the median."}, "notes": ["The parameters are for atoms at rest. Velocities are for the γ ray of 37.13 keV. The coupling is eQVzz, for the ground level's tabulated quadrupole moment Q of −543 mb (Stone, IAEA, INDC(NDS)-0833, 2021).", "The isomer shift is against InSb, from the density at the nucleus by a straight line that is fitted to the measured shifts of 16 sites. In our tests that line put InSb itself at +0.47 mm/s, and not at zero. How well it ranks similar crystals hasn't been tested.", "Spin–orbit coupling is left out, which can move the gradients at and beside Sb. In our tests it moved some heavy elements' by next to nothing, and Bi's in Bi₂Se₃ by over half.", "The remaining notes are on the crystal's structure and ground state.", "The gap in r²SCAN is typically 20 to 30% too narrow, by our tests."], "values": {"sites": {"Sb": {"isomer_shift_mm_per_s": 8.0, "quadrupole_coupling_mm_per_s": 6.77, "Vzz_1e21_V_per_m2": -15.4, "asymmetry": 0.06, "Vzz_axis": "towards a neighbouring O"}}}, "structure": {"cell": {"a": 7.55, "c": 17.551}, "sites": [["La", "9d", 0.5, 0, 0.5], ["Zn", "3a", 0, 0, 0], ["Zn", "3b", 0, 0, 0.5], ["Sb", "9e", 0.5, 0, 0], ["O", "6c", 0, 0, 0.1073], ["O", "18h", 0.1296, 0.8704, 0.6871], ["O", "18h", 0.1442, 0.8558, 0.4428]], "relaxed_in": "r²SCAN", "starting_structure": "a guess, made by putting other elements into another crystal's structure, and relaxing or resizing it with learned potentials"}, "ground_state": {"method": "r²SCAN", "program": "dft", "energy_above_hull_meV_per_atom": 0, "magnetic_order": "none"}, "notes_on_the_results": {"notes": ["By Löwdin's projections, Sb's valence shell holds 0.99 s and 1.77 p electrons, of which the p orbital along the axis of Vzz holds 0.59 electrons, and the two across it 0.59 each on average. These counts move charge from anions to cations, so they compare only between sites with like neighbours, and to about 0.03 electron. In our tests an imbalance of under 0.2 electron followed the gradient poorly. In a few test crystals an s electron was worth about −19 mm/s of shift, and a p electron +1."]}, "run_times": {"this_property": ["r²SCAN single point with electric field gradients (22 atoms, 5×5×5 k-mesh): 17 s on 4 vCPUs (AMD EPYC).", "r²SCAN single point (22 atoms, 5×5×5 k-mesh): 22 s on 4 vCPUs (AMD EPYC).", "Together these used 2.6 vCPU-minutes."]}}